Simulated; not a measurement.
{"film": "amorphous InGaZnO₄ (cooled at 3 K/ps)", "defect": "one added H", "series": "Added H atoms in amorphous InGaZnO₄ (cooled at 3 K/ps), from site to site", "method": "Plane-wave PAW DFT in our DFT code, at the one k-point (¼, ¼, ¼) and at the film's own fixed lattice. r²SCAN found the structures, with the middle of a smooth cutoff at 330 eV in the searches and then at 540 eV. HSE06, DD-PBE0 and HISS are single points at those structures, at 510 eV. DD-PBE0 has 1/ε∞ = 0.275 of exact exchange, by the film's calculated ε∞, and HISS is a double range-separated hybrid. An even number of electrons was relaxed without spin, and then tested for a lower magnetic state in r²SCAN, but in the hybrids only at saddles with a narrow gap. \"HSE06, relaxed\" is no single point, but has each structure converged again in HSE06. At each charge DFT relaxed starting structures about the site, and for a full shell that stayed there a learned potential proposed more. The lowest form at the site was taken, which needn't be the lowest in the cell. Where hops were searched, it then settled, step by step, into any lower minimum that it reaches with its electrons kept, either over less than 0.2 eV or, if that minimum is no hop away, by a way no higher than its lowest hop. Values are for the settled form unless they say otherwise. H was searched throughout one sphere, of radius 3.5 Å about an O, so its forms lie at different places. At +1 it's a hydroxyl. At −1 it was searched as H⁻ on metal, and separately as a hydroxyl beside two electrons that metals trap within 4.2 Å of the H, and a level takes the lower of those in each method unless it says otherwise. That second search mostly began by drawing two metals together as the O between them made way. It had no learned potential, hops or settling, so how fast its form arises is unknown, and charge 0 wasn't started from it. A formation energy has the Fermi level at the conduction edge, counts O from ½O₂ and H from ½H₂ at rest, and has Kumagai and Oba's correction for a charge's images. A level (q/q′) is the Fermi level at which those charges tie. Levels are counted from the same method's conduction edge in the perfect cell, with its atoms at rest, so a negative one is in the gap and a positive one in the band. That edge is at Γ, from a 2×2×2 mesh. Electrons that spread over more than a quarter of the atoms are the band's, and give no value. Atoms' shares and charges, lengths and harmonic wavenumbers are r²SCAN's. A free energy adds the ideal gas and three modes for each atom that comes or goes, and no other change in the film's vibrations or edges. To see whether the glass itself had relaxed, each full shell's form was undone, with any missing O put back in the best of up to 25 holes. A form one hop away wasn't, and may include such a gain. It's the end of one of the lowest few hops, and others may end lower. In, Ga and Zn count as bonded to O within 2.65, 2.35 and 2.5 Å, and to H within 2.45, 2.2 and 2.25. A bond to O is broken or made if it passes that by 0.15 Å on both sides. Coordinates are in Å from the O, the vacant site, the H or the middle of two H.", "film's_making": "The film is modelled by 8 cubic, periodic and stoichiometric cells of 168 atoms, with no surface and no hydrogen of their own. A learned potential cooled each from a melt, at 3 K/ps from 1,900 to 700 K, at no pressure. r²SCAN relaxed the cells to zero pressure, though a cube keeps a shear stress of about 1 GPa, and aged them: it put a vacancy (neutral, and +2) or a proton at each O, or a hydride beside each metal atom, relaxed, undid that and relaxed again, and kept any form that was over 0.04 eV lower with no O–O or metal–metal bond. A wider search can still find lower ones. A sputtered or ALD film isn't made so, and its structure may differ.", "known_errors": "At 34 sites r²SCAN's search was repeated with twice the effort and another seed. Of their 60 forms, 49 kept their energy within 0.05 eV. Seven came out lower, by up to 0.4 eV (about 30% of r²SCAN's gap), and four higher, by up to 0.75. Forms in five compositions were relaxed again in cells eight times as large, in r²SCAN at the lower cutoff and with no new search. Some bare vacancies then gave their electrons to the band, and fell by 0.4 to 1.5 eV (30% of r²SCAN's gap or more), so the small cell can hold forms that a film wouldn't. They were all three neutral ones whose filled level lay within 0.3 eV of the conduction edge, three of 13 from there to 0.7, and seven of nine at +1 within 0.6, but none of 13 deeper forms. With electrons kept at the defect, 39 levels moved by 0.05 eV (root mean square; 4% of that gap), and 81 formation energies by 0.06, but 20 others, in which more than five atoms move over 0.5 Å, by 0.18 (15%). At the same structures, 16 r²SCAN levels differed in VASP by 0.04 eV, and 40 formation energies by 0.07 (root mean squares; 3 and 5% of the gap). From each method's conduction edge, 29 levels lay on average 0.57 eV higher in r²SCAN than in the RPA with G₀W₀'s edge, and 0.40 higher in HSE06 (19 and 14% of G₀W₀'s gap). DD-PBE0's and HISS's differed from the RPA's by 2 and 5% of it (root mean squares), though their gaps are 17% wider. Those tests were made before the hydroxyl was searched at −1. With about twice the starts its energy stayed within 0.05 eV at 17 of 24 sites, fell at six, by up to 0.3 eV (about 25% of r²SCAN's gap), and rose at one, by 0.4. A site then also starts from the whole cell's other minima, which lowered about one in eight, by a median of 0.3 eV and up to 1.2. Others may be missed by as much. In cells eight times as large, 20 forms with two electrons trapped beside one H were relaxed again too. Five of the nine whose filled level lay over r²SCAN's conduction edge or within 0.3 eV of it gave them to the band, but none of 11 deeper ones. With their electrons kept, their levels moved by 0.05 eV (root mean square; 3% of r²SCAN's gap). With the hydroxyl, 13 r²SCAN levels differed in VASP by 0.02 eV (2% of the gap), and 11 lay on average 0.57 eV over the RPA's, HSE06's 0.36 over, DD-PBE0's 0.04 under and HISS's 0.06 over (19, 12, 1 and 2% of G₀W₀'s gap). The correction for images puts its whole charge at the H, which by a model of two point charges lowers its level by about 0.02 eV.", "lab_check": "We found no measured thermodynamic level or formation energy of this defect in an amorphous film, so those and their trends with composition are unchecked. r²SCAN and HSE06 make H a shallow donor in crystalline ZnO, In₂O₃ and β-Ga₂O₃, as H or muonium is observed to be, while DD-PBE0 and HISS put its (+1/−1) level 0.3 eV under β-Ga₂O₃'s conduction edge. In dense amorphous InGaZnO₄ each method makes the lowest H⁺ stabler than the lowest H⁻ up to the conduction edge, in all eight cells, and in HSE06 no neutral atom was stable at any of 58 sites, as measured carriers and muons imply. A hydroxyl beside two trapped electrons, which was searched after that check, is stabler than the cell's lowest H⁺ at the edge in one of them in DD-PBE0 and HISS, and in none in r²SCAN or HSE06. With no bar set, H⁻'s filled level there (at the 50 or so sites where it stood out from the valence band) was on average 27% shallower in HSE06 than a measured state that grows with H but may be OH's, and 3 to 6% deeper in HISS and DD-PBE0. Five of hydrogen's harmonic wavenumbers in crystalline ZnO and In₂O₃ were 5.3% from measured ones in r²SCAN (root mean square, with the stretches' anharmonicity taken out), which just misses our bar of 5%. HSE06's gap of amorphous InGaZnO₄ is 21% under measured ones, and DD-PBE0's and HISS's are 8 to 9% over.", "cell": {"atoms": "In24 Ga24 Zn24 O96", "side_Å": 12.85, "film's_density_g/cm³": 5.88}, "site": "cell 3, site 85, an O that was chosen at random, apart from its cell's others", "cell's_gap_eV": {"r²SCAN": 1.47, "HSE06": 2.58, "DD-PBE0": 3.52, "HISS": 3.5, "HSE06, relaxed": 2.67}, "calculated_static_permittivity_in_the_correction": 12.8, "charges": [{"charge": "+1", "starting_structures": "62, of which 7 went to another place or bonding", "hydrogen_is": "a hydroxyl", "hydrogen": [{"nearest_O_Å": 0.98, "next_O_Å": 1.93, "between_those_O_Å": 2.9, "nearest_O's_metals": "In at 2.11 Å (6 O), In at 2.14 Å (6 O)", "Bader_charge_e": 0.6}], "from_the_chosen_site_Å": 2.98, "film's_change": {"furthest_move": "Zn by 1.42 Å", "move_over_0.5_Å": "3 Zn and 1 O", "bonds_broken": "1 Ga–O and 3 Zn–O", "bonds_made": "5 Zn–O"}, "atoms_within_3.5_Å_xyz": "H 0.00 0.00 0.00; O 0.63 0.53 0.54; O -1.07 -0.90 -1.33; In 0.26 2.57 0.02; Zn -0.04 -2.48 -0.81; In 2.33 -0.62 1.01; Ga -1.04 0.53 -2.44; O -1.15 2.05 -1.41; Zn -2.56 -1.36 -0.07; O -1.27 -2.59 0.72; O 1.75 -2.51 0.07; O -1.63 2.28 1.34; O 3.31 -0.37 -0.81", "H's_wavenumbers_cm⁻¹": [3425, 1119, 674], "formation_energy_eV": {"r²SCAN": -0.87, "HSE06": -0.67, "DD-PBE0": -0.29, "HISS": -0.33, "HSE06, relaxed": -0.64}, "of_which_the_images'_correction_in_r²SCAN_eV": 0.09, "to_add_for_a_free_energy_eV": {"for its H, against 0.05 bar of H₂": {"100 °C": 0.44}}}, {"charge": "0", "searched_without": "any start from the hydroxyl beside trapped electrons, which with one electron may be a form too, and the lowest", "starting_structures": "2, of which 2 gave electrons to the conduction band", "no_form": "r²SCAN found none here, and the hybrids weren't tried."}, {"charge": "−1", "searched_as": "H⁻ on metal", "starting_structures": "45, of which 7 went to another place or bonding and 6 gave electrons to the conduction band", "hydrogen_is": "H on metal", "hydrogen": [{"nearest_O_Å": 2.47, "its_metals": "Zn at 1.65 Å (3 O), In at 1.95 Å (5 O)", "Bader_charge_e": -0.45}], "from_the_chosen_site_Å": 3.3, "film's_change": {"furthest_move": "O by 0.79 Å", "move_over_0.5_Å": "2 O", "bonds_broken": "1 Zn–O"}, "atoms_within_3.5_Å_xyz": "H 0.00 0.00 0.00; Zn 0.19 -1.52 0.63; In -1.47 1.05 -0.74; Ga 1.83 0.95 -1.19; O -1.45 1.51 1.32; O 2.29 -0.71 -0.61; O 0.15 1.18 -2.19; O -2.24 -1.12 -1.16; O -1.53 -1.61 1.67; O 1.66 2.39 -0.06; O 0.20 -2.82 -0.88; Zn -0.01 2.88 0.98; Ga -1.94 0.12 2.43; O 1.40 -1.87 2.20; Zn 2.84 -0.85 1.23", "H's_wavenumbers_cm⁻¹": [1570, 955, 662], "highest_filled_Kohn–Sham_level_with_over_8%_on_H,_where_near_or_over_the_valence_edge_eV": {"r²SCAN": -1.0, "HSE06": -1.92, "DD-PBE0": -2.83, "HISS": -2.73, "HSE06, relaxed": -1.95}, "formation_energy_eV": {"r²SCAN": 1.55, "HSE06": 1.45, "DD-PBE0": 1.05, "HISS": 1.14, "HSE06, relaxed": 1.41}, "of_which_the_images'_correction_in_r²SCAN_eV": 0.13, "to_add_for_a_free_energy_eV": {"for its H, against 0.05 bar of H₂": {"100 °C": 0.31}}}, {"charge": "−1", "searched_as": "a hydroxyl beside two trapped electrons", "starting_structures": "99, of which 56 gave electrons to the conduction band, 4 trapped their charge elsewhere in the film and 3 went to another place or bonding", "hydrogen_is": "a hydroxyl", "hydrogen": [{"nearest_O_Å": 0.972, "next_O_Å": 1.93, "between_those_O_Å": 2.89, "nearest_O's_metals": "Ga at 1.94 Å (6 O), Ga at 2.07 Å (5 O), Zn at 2.50 Å (5 O)", "Bader_charge_e": 0.58}], "trapped_electrons": {"of_the_highest_filled_level": "In with 4 O has 17% (and gains 0.62 e), In with 4 O has 14% (and gains 0.56 e)", "closest_of_those_metals": "In–In at 2.80 Å, against 3.73 in the perfect film"}, "from_the_chosen_site_Å": 3.18, "film's_change": {"furthest_move": "O by 1.86 Å", "move_over_0.5_Å": "8 O, 2 In and 3 Zn", "bonds_broken": "6 In–O, 1 Ga–O and 3 Zn–O", "bonds_made": "3 In–O, 2 Ga–O and 4 Zn–O"}, "atoms_within_3.5_Å_xyz": "H 0.00 0.00 0.00; O 0.12 0.20 0.94; O 0.17 -0.31 -1.90; Ga -1.33 1.38 1.46; Ga 0.46 -2.06 -1.34; Zn -1.66 0.39 -1.89; O -1.84 1.77 -0.49; Ga 1.70 1.45 1.39; In 1.04 1.75 -1.72; O 2.47 1.09 -0.26; O -1.03 -2.56 -0.30; Zn 1.81 -1.52 1.58; O 1.98 -2.10 -0.24; O -2.61 -0.03 1.64; O 0.32 2.72 1.58; O 1.94 0.14 2.73; O -3.08 -0.81 -1.29; O 0.39 -2.30 2.57", "H's_wavenumbers_cm⁻¹": [3556, 951, 790], "trapped_electrons'_Kohn–Sham_level_eV": {"r²SCAN": -0.53, "HSE06": -1.2, "DD-PBE0": -2.05, "HISS": -1.78, "HSE06, relaxed": -1.23}, "formation_energy_eV": {"r²SCAN": 1.41, "HSE06": 1.09, "DD-PBE0": 0.67, "HISS": 0.66, "HSE06, relaxed": 1.05}, "of_which_the_images'_correction_in_r²SCAN_eV": 0.09, "relaxed_at_+1,_in_r²SCAN_at_the_lower_cutoff": {"over_the_form_given_at_+1_eV": 0.26, "film's_furthest_atom_from_its_first_place_Å": 0.87}}], "level_(+1/−1)_from_the_conduction_edge_eV": {"r²SCAN": 1.14, "HSE06": 0.88, "DD-PBE0": 0.48, "HISS": 0.49, "HSE06, relaxed": 0.85}, "that_level_with_each_form_at_−1_eV": {"searched as H⁻ on metal": {"r²SCAN": 1.21, "HSE06": 1.06, "DD-PBE0": 0.67, "HISS": 0.74, "HSE06, relaxed": 1.03}, "searched as a hydroxyl beside two trapped electrons": {"r²SCAN": 1.14, "HSE06": 0.88, "DD-PBE0": 0.48, "HISS": 0.49, "HSE06, relaxed": 0.85}}, "stable_charge_at_the_conduction_edge,_before_any_hop": {"r²SCAN": "+1", "HSE06": "+1", "DD-PBE0": "+1", "HISS": "+1", "HSE06, relaxed": "+1"}, "those_methods_agree_on_it": true, "notes": ["At charge +1, the film doesn't go back once the defect is undone, but in r²SCAN stays 0.63 eV over where it began.", "In the second form at −1, the film doesn't go back once the defect is undone, but in r²SCAN stays 0.16 eV over where it began."], "note_on_the_runs": "A run of rough relaxations has up to four, with the time of all and the steps of the longest.", "run_times": ["rough r²SCAN relaxations of a search, in our DFT code, 34 runs (168 to 169 atoms): 49 to 465 s each on 8 vCPUs (AMD EPYC, Intel Xeon).", "relaxations with a learned potential, and not DFT, 2 runs (169 atoms): 4 to 7 s each on one shared H100.", "r²SCAN relaxation and single point, in our DFT code, 6 runs (168 to 169 atoms): 168 to 578 s each on 8 vCPUs (AMD EPYC, Intel Xeon).", "single points in HSE06, DD-PBE0, HISS, with the search for lower states, in our DFT code, 3 runs (168 to 169 atoms): 37 to 50 s each on one H200.", "HSE06 relaxation and single point, in our DFT code, 3 runs (168 to 169 atoms): 20 to 23 s each on one H200.", "r²SCAN force constants by finite differences, in our DFT code, 3 runs (169 atoms): 311 to 485 s each on 8 vCPUs (AMD EPYC, Intel Xeon).", "the molecule H₂ in each method, in our DFT code (2 atoms): 149 s on 8 vCPUs (AMD EPYC).", "rough r²SCAN relaxations of a search, in our DFT code, 27 runs (168 to 169 atoms): 165 to 2,076 s each on 4 vCPUs (AMD EPYC, Intel Xeon).", "single points in HSE06, DD-PBE0, HISS, with the search for lower states, in our DFT code (169 atoms): 50 s on one H100.", "HSE06 relaxation and single point, in our DFT code (169 atoms): 27 s on one H100.", "single points in r²SCAN, HSE06, DD-PBE0, HISS, with the search for lower states, in our DFT code (168 atoms): 117 s on one H200.", "single points in HSE06, with the search for lower states, in our DFT code (168 atoms): 40 s on one H200."]}